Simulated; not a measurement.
{"formula": "Sr2Pd3In6", "space_group": "P-62m", "property": "optical response and colour of a metal", "method": {"name": "r²SCAN", "program": "dft", "known_error": "In our tests on 21 metals, its reflectance near 633 nm missed the measured one by 4 percentage points in the median, but by 19 to 28 in copper, TiN and AuAl₂, and in an earlier test by 38 in VN."}, "notes": ["The spectrum is that of independent particles, without local fields or spin–orbit coupling. The free electrons' damping isn't calculated, but taken as 0.1 eV. The transitions between bands are smeared by 0.1 eV, and their lifetimes, which would smooth peaks and dips, are left out.", "A reflectance is a flat surface's at normal incidence, and the colour is that of its mirror reflection in daylight. They and ε are means over polarisations. The film is free-standing and has that mean ε, and the sunlight is AM1.5G. The sphere is far smaller than the wavelength, and a value for a range is a mean over photon energy. The dip is the lowest clear local minimum from 390 to 750 nm, and its place is only rough.", "The lowest plasmon is taken as the first energy at which ε₁ rises through zero with an ε₂ under 2, or under 5 if that zero is sharp. The strongest peak of energy loss can lie far higher. Over 8 eV ε₁ often grazes zero, so the plasmon can be many eV wide, and another zero could have counted. Its energy hasn't been tested against measurement."], "structure": {"cell": {"a": 8.272, "c": 4.626}, "sites": [["Sr", "2c", "1/3", "2/3", 0], ["Pd", "3g", 0.3705, 0, 0.5], ["In", "3f", 0.2064, 0, 0], ["In", "3g", 0.6965, 0, 0.5]], "relaxed_in": "r²SCAN", "starting_structure": "a calculated one from the Alexandria database"}, "values": {"unscreened_plasma_energy_of_free_electrons_eV": 4.54, "least_unscreened_plasma_energy_over_polarisations_eV": 4.29, "polarisation_of_plasmon_and_onset": "along c", "lowest_plasmon_eV": 10.98, "interband_onset_eV": null, "reflectance_percent": {"450 nm": 54, "550 nm": 71, "633 nm": 71, "650 nm": 72}, "permittivity_at_633_nm": {"ε1": -14, "ε2": 15}, "dip_in_reflectance": {"wavelength_nm": 410, "reflectance_percent": 43}, "interband_ε2": {"0.5 eV": 34, "0.75 eV": 34, "1 eV": 56, "1.25 eV": 44, "1.5 eV": 21, "2 eV": 13, "3 eV": 6.7, "5 eV": 4.1}, "plasmonic_quality_−ε1/ε2_at_633_nm": 0.95, "colour_CIELAB": {"L*": 87, "a*": -6, "b*": 12, "C*": 13}, "sunlight_absorbed_by_an_opaque_piece_percent": 32, "daylight_through_a_10_nm_film_percent": 32, "width_of_hyperbolic_range_eV": 0.0, "absorption_of_a_small_sphere_in_water_um2_per_um3": {"400 to 700 nm": 26, "700 to 1350 nm": 3.8}, "mean_interband_ε2_from_800_to_2500_nm": 39}, "ground_state": {"method": "r²SCAN", "program": "dft", "energy_above_hull_meV_per_atom": 61, "magnetic_order": "none"}, "notes_on_the_results": {"notes": ["The free electrons' plasma energy is 4.54 eV (4.3 across c and 5.0 along c). The plasmon is given for light polarised along c, where the crystal conducts best. That polarisation's ε₁ first rises through zero at 0.81 eV, but with an ε₂ of 47 that is too damped to count as a plasmon. The lowest zero that is sharp, or has little loss, is the plasmon at 10.98 eV.", "Up to 8 eV, the mean ε₂ of the transitions between bands has local peaks of 58 at 1.1 eV and 8.0 at 3.3 eV. For light polarised along c, the ε₂ of the transitions between bands is already over 1 at 0.3 eV, the lowest energy that is looked at, so no onset is given. A clear window, in which it stays under 1 just above the plasmon, is looked for only where the plasmon lies under 5 eV.", "Between 0.5 and 5 eV, a small sphere of it in water absorbs with its most prominent peak at 2.82 eV, where its cross-section for each volume is 48 μm² per μm³ and ε is −6.1 + 5.1i for the polarisation that absorbs most. By 5 eV that cross-section has risen further, to 108. The sphere's plasmon needs ε₁ near −3.5 and a small ε₂.", "From 5.32 eV to 5.89 eV, ε₁ is negative for one polarisation and positive for another. But to count as hyperbolic it has to be larger in size than ε₂ in both, and no such range is 0.05 eV wide. Within that stretch it comes nearest at 5.44 eV, where ε is −2.3 + 3.8i across c and 0.25 + 3.5i along c."]}, "run_times": {"this_property": ["r²SCAN single point with independent-particle optics (11 atoms, 270 k-points, 179 bands, k·p interpolation between the k-points): 2.4 min on 4 vCPUs (AMD EPYC)."]}}